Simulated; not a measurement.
{"formula": "NbF5", "space_group": "Pnma", "property": "effective masses", "method": {"name": "r²SCAN+rVV10 without spin–orbit coupling or phonons, as the bare bands' conductivity masses, averaged over each edge's carriers at 300 K", "program": "The DFT code and BoltzTraP2 26.3.1"}, "notes": ["A carrier's mass is the harmonic mean over directions.", "The distance to the next band is the least at one k-point, among the states within 0.1 eV of the edge.", "Values are capped at 50 mₑ. A heavier mass is only rough, and the interpolation's noise can make it far too light.", "The remaining notes are on the crystal's structure and ground state.", "The gap of a halide in r²SCAN+rVV10 is typically 25 to 35% too narrow, by our tests."], "caution": "Some of these results are doubtful; see the notes after them.", "structure": {"cell": {"a": 5.345, "b": 8.64, "c": 8.018}, "sites": [["Nb", "4c", 0.2335, 0.25, 0.0594], ["F", "4c", 0.048, 0.25, 0.5303], ["F", "4c", 0.0547, 0.25, 0.8659], ["F", "4c", 0.4247, 0.25, 0.2905], ["F", "8d", 0.2247, 0.0384, 0.1034]], "relaxed_in": "r²SCAN+rVV10", "starting_structure": "a guess, made by putting other elements into another crystal's structure, and relaxing or resizing it with learned potentials"}, "values": {"electron_mass_mₑ": 4.9, "electron_masses_by_direction_mₑ": {"along a": 2.3, "along c": 5.6, "along b": "over 50"}, "electron_density_of_states_mass_mₑ": 9.5, "effective_density_of_conduction_states_at_300_K_per_cm3": 7.3e+20, "conduction_bottom_at": "Γ", "distance_to_the_next_conduction_band_eV": 0.0, "hole_mass_mₑ": 11, "hole_masses_by_direction_mₑ": {"along b": 4.4, "along a": 32, "along c": 46}, "hole_density_of_states_mass_mₑ": 15, "effective_density_of_valence_states_at_300_K_per_cm3": 1.4e+21, "valence_top_at": "Γ", "distance_to_the_next_valence_band_eV": 0.0}, "ground_state": {"method": "r²SCAN+rVV10", "program": "dft", "energy_above_hull_meV_per_atom": 25, "magnetic_order": "none"}, "notes_on_the_results": {"notes": ["Electrons, whose edge lies at Γ: 2.32 mₑ along a, 5.64 along c and 4700 along b, with a harmonic mean of 4.93. Their density-of-states mass, with all bands and valleys, is 9.49 mₑ. Two bands meet at the edge, to within 5 meV.", "The remaining notes are on the crystal's structure and ground state.", "The crystal lies 25 meV per atom above another structure of this formula, one from the Materials Project in space group C2/m."], "on_the_method": {"known_error": "We have no test on bands as narrow as its electrons' and holes', whose masses depend strongly on the functional, and whose real carriers often hop as small polarons."}}, "run_times": {"this_property": ["r²SCAN+rVV10 single point with band energies, 4 runs (24 atoms, 24 k-points): from 10 s (bands at 36 k-points) to 28 s (bands at 320 k-points) on 16 vCPUs (AMD EPYC), summing to 81 s.", "r²SCAN+rVV10 single point with band energies, 2 runs (24 atoms, 24 k-points): 12 s (bands at 2 k-points) and 15 s (bands at 11 k-points) on 4 vCPUs (AMD EPYC).", "BoltzTraP2, band interpolation and Boltzmann transport (24 atoms, 16 bands, 214 irreducible k-points): 6 s on 4 vCPUs (AMD EPYC).", "Together these used 24 vCPU-minutes."]}}